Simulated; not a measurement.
{"material": "amorphous SiO₂/largely crystalline HfO₂ with an oxide layer of 50% Ca and 50% Ta", "family": "dipole layers between amorphous silica and largely crystalline hafnia", "design": {"dopant": "Ta", "codopant": "Ca", "share": 50}, "added_cations_1e14_per_cm2": {"Ca": 3.63, "Ta": 3.63}, "method": "Learned potentials made this structure. NEP89 quenched the two films, and PET-MAD relaxed them, and then, with every mass set to 25 u, melted the middle of the stack at 5000 K, held it at 3200 K for 4.5 ps, cooled it to 1400 K in 9 ps and then to 100 K, and relaxed it. r²SCAN in our DFT code at 500 eV (PAW, Γ point, dipole correction) then relaxed it for up to 12 steps, towards 0.12 eV/Å. Atoms tagged 0 stayed where the potentials put them, and those tagged 2 moved as one body. The undoped stacks' and crystalline oxides' values were calculated beforehand in our DFT code, with the same PAW files. A threshold shift is the vacuum step of a blank, which is the same stack with a layer of HfO₂, less this stack's.", "check_against_measurements": {"summary": "This method missed its check against measured shifts twice. At first, against the stack with no layer, only three of La, Al, Y, Mg and Sc had the right sign, where four were asked. The blank was brought in after that, and Ti, Ta, Sr and three lanthanides were tried, the last with Y standing in for them in the melt. Differences between layers were then 0.32 V off (root mean square), where 0.25 was allowed and predicting no change gives 0.44. Against the blank, ten of the 11 shifts were too negative, and two of the three measured as positive weren't reproduced. The most negative shift was about twice the largest reported for it, and for the four new elements with negative measured shifts, differences were no better than predicting none. So the check supports a large change's direction, and not its size. Most measured doses are unknown, and two values are inferred from abstracts. The other elements, and the gap, thickness and energy, are unchecked.", "properties": {"threshold shift": {"bar": "missed, with differences between layers 0.32 V off, where 0.25 was allowed and predicting no change gives 0.44, and two of three measured positive shifts not reproduced", "least_change_taken_as_resolved": "0.75 V"}}}, "limits": "There is no silicon channel, gate metal or fixed charge, and the layer was put at the interface by hand. The potentials have no explicit long-range electrostatics. PET-MAD's energies favour large dipoles more than r²SCAN's do, so it probably exaggerates differences between layers. The slab's free faces can set its gap. The melt's height is fixed by an assumed volume for each oxide, which the added thickness mostly repeats.", "zero_of_the_shifts": "The blank only adds HfO₂ to HfO₂, which should shift nothing, yet its vacuum step lies 0.26 ± 0.05 V from that of the stack with no layer, for an unknown cause. So the zero of these shifts is unsure by about that much, and those from the blank were mostly more negative than the measured ones.", "cells": 128, "threshold_shift_V": {"mean": -0.554, "standard_error": 0.076}, "added_thickness_angstrom": {"mean": 2.714, "standard_error": 0.024}, "slab_gap_r2SCAN_plus_HSE06_opening_eV": {"mean": 4.773, "standard_error": 0.046}, "energy_per_cation_from_crystalline_oxide_eV": {"mean": -0.331, "standard_error": 0.031}, "single_cells_shifts_V": [-0.29, -1.49, 0.19, -0.26, -0.41, -0.07, -0.78, -0.54, -1.04, -0.62, -0.86, -0.21, -1.01, -0.2, -1.49, -0.66, -1.6, 0.27, -0.15, 0.04, -1.3, -1.17, -1.62, 0.47, -2.04, -1.6, -0.58, -1.22, -0.91, 0.37, 0.66, -1.54, -0.67, 0.26, 0.17, -0.54, -0.41, 0.57, 0.0, -1.76, -2.23, 0.15, -0.57, -0.52, -3.03, -0.19, -1.87, -0.78, -0.05, 0.2, -2.22, -0.53, 1.04, -1.59, -0.35, -0.92, -0.59, -0.32, -0.09, -1.77, -1.34, -0.84, 0.13, -0.51, -1.83, -0.03, 1.71, -0.52, -0.64, -0.11, -1.41, 0.14, 0.02, -0.12, -0.81, -2.64, -0.79, -0.49, -1.24, -0.42, -0.89, 1.43, -1.86, -0.59, 0.09, -0.29, -0.47, -0.45, -1.55, -1.45, -0.23, 0.06, 0.07, 0.03, -1.9, -0.71, 0.49, -1.07, 0.04, -1.82, -0.32, 0.36, -0.86, -0.88, -1.19, -0.14, -2.31, -0.39, -1.74, 1.02, -0.57, -0.42, 0.55, 0.13, 0.6, -0.43, -0.35, 0.82, 1.27, 0.71, -1.34, -0.86, -0.37, -1.2, -0.15, 0.73, 0.47, -0.92], "report": "Means over 128 cells, each ± its standard error. Of its oxygens, 44% also bind Si and 50% Hf. Its depths have a standard deviation of 2.0 Å.\nTa: effective coordination number 4.9, with Ta–O bonds of 1.93 Å. Of its oxygens, 23% also bind Si and 60% Hf. Its depths have a standard deviation of 1.6 Å.\nAgainst the stack with no layer, Si–O–Si bridges change by −0.7 ± 0.2 a cell, and oxygens on just one Si by +1.6 ± 0.3. Against the blank, whose HfO₂ itself opens about two bridges, they change by +1.3 ± 0.2 and −2.5 ± 0.3.\nThickness added to the stack with no layer: +2.71 ± 0.02 Å. The melt was held 2.63 Å taller, by an assumed 36.2 Å³ for each added cation with its oxygen, so this thickness mostly repeats an input.\nGap of the whole slab: 4.77 ± 0.05 eV, against 5.09 in the blank. It is r²SCAN's mean of 3.69 eV, plus the 1.08 eV that HSE06 adds in 4 of the cells.\nIn r²SCAN the highest filled state lies 95% on O, with 28% in the two unmelted outer layers. In r²SCAN the lowest empty state lies 40% on O, 37% on Ta, 17% on Hf, with 22% in the two unmelted outer layers. A state's shares are as our DFT code divides it among the atoms, and another division would give other shares.\nEnergy to take in a cation from CaO (space group 225, relaxed in r²SCAN in VASP) and Ta₂O₅ (space group 15, relaxed in r²SCAN in VASP): −0.33 ± 0.03 eV. It includes what the fast quench leaves in the glass.\nr²SCAN's root mean square force on the melted atoms was 0.21 eV/Å before it relaxed them. The largest force left in a cell has a median of 0.10 eV/Å, and is at most 1.53.", "run_times": ["melt and quench of 2 cells with the learned potential PET-MAD, 64 runs (166 atoms): 2,098 to 5,606 s each on 4 vCPUs (AMD EPYC, Intel Xeon).", "r²SCAN relaxation in our DFT code, 128 runs (166 atoms): 123 to 838 s each on 16 vCPUs (AMD EPYC, Intel Xeon).", "HSE06 single point in our DFT code, 4 runs (166 atoms): 647 to 908 s each on 16 vCPUs (AMD EPYC, Intel Xeon)."]}